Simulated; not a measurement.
{"formula": "CdC2O4·3H2O", "space_group": "P-1", "property": "band gap", "method": {"name": "HSE06, without phonons or spin–orbit coupling, but for the values that name the coupling", "program": "dft", "known_error": "In our tests on crystals other than halides to which it gave 4 to 6 eV, HSE06 missed 14 measured band gaps by 0.4 eV on average, nearly always too narrow, and 28 edges of absorption by as much, either way."}, "notes": ["HSE06's band edges were sought on its k-mesh, at points where the ground state's bands lie at or near their edges, and where its own levels pointed to a narrower gap. So a place that symmetry doesn't fix is usually taken from those bands, and is only rough.", "Coordinates of k are in the reciprocal axes of the conventional cell."], "structure": {"cell": {"a": 5.98, "b": 6.501, "c": 8.352, "alpha": 74.54, "beta": 73.57, "gamma": 80.73}, "sites": [["Cd", "2i", 0.0497, 0.2978, 0.2049], ["H", "2i", 0.0379, 0.8887, 0.1444], ["H", "2i", 0.2405, 0.0094, 0.5678], ["H", "2i", 0.2815, 0.9023, 0.1683], ["H", "2i", 0.388, 0.7619, 0.4148], ["H", "2i", 0.3968, 0.8386, 0.6808], ["H", "2i", 0.3986, 0.304, 0.7219], ["C", "2i", 0.0593, 0.3961, 0.5486], ["C", "2i", 0.4325, 0.584, 0.9414], ["O", "2i", 0.0875, 0.3937, 0.6928], ["O", "2i", 0.1183, 0.2424, 0.4771], ["O", "2i", 0.1581, 0.9867, 0.1135], ["O", "2i", 0.2214, 0.5566, 0.9622], ["O", "2i", 0.2867, 0.8551, 0.6087], ["O", "2i", 0.4318, 0.7232, 0.3034], ["O", "2i", 0.459, 0.2673, 0.1641]], "relaxed_in": "r²SCAN+rVV10", "starting_structure": "a calculated one from the Materials Project"}, "values": {"band_gap_eV": 5.39, "gap_type": "indirect", "valence_top_at": "Γ", "conduction_bottom_at": "near k = (0.11, 0.43, 0.25)", "least_direct_gap_eV": 5.42, "least_direct_gap_at": "Γ", "band_gap_with_spin_orbit_eV": 5.39}, "ground_state": {"method": "r²SCAN+rVV10", "program": "dft", "energy_above_hull_meV_per_atom": 37, "band_gap_eV": 4.05, "magnetic_order": "none"}, "notes_on_the_results": {"notes": ["Spin–orbit coupling doesn't change the gap in r²SCAN on this structure, and so is taken not to change HSE06's.", "The remaining notes are on the crystal's structure and ground state.", "The crystal's relaxation began in space group P1 with 32 atoms in the primitive cell, and ended within 0.03 Å of the higher symmetry of space group P-1."]}, "run_times": {"this_property": ["HSE06 single point with band energies (32 atoms, 18 k-points, bands at 11 k-points): 23 s on 16 vCPUs (AMD EPYC).", "r²SCAN single point, 2 runs (32 atoms): 7 s (40 k-points) and 16 s (140 k-points) on 16 vCPUs.", "r²SCAN single point with band energies, 3 runs (32 atoms, 40 k-points): from 9 s (bands at 15 k-points) to 18 s (bands at 145 k-points) on 16 vCPUs, summing to 44 s.", "r²SCAN+SOC single point with band energies (32 atoms, 40 k-points, with a search for the band edges over many further k-points): 22 s on 16 vCPUs (AMD EPYC).", "Together these used 30 vCPU-minutes.", "Of these, the runs added for a study of the band edges with spin–orbit coupling (methods run: r²SCAN, r²SCAN+SOC) used 24 vCPU-minutes.", "A calculation may also rest on runs that weren't added for it."]}}